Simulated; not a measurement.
{"formula": "RhPt12Sb3", "space_group": "P4/mmm", "property": "orbital make-up of the electronic states", "method": {"name": "r²SCAN, with Löwdin's projections of the states", "program": "our DFT code", "known_error": "In our tests on 61 crystals, our DFT code and VASP agreed within 0.05 eV on a centre and 1 point on a share nine times in ten, but another choice of orbitals often changes a share by 10 to 60% of itself, and typically moves a centre by 0.1 eV, or by 0.3 for an early metal's d and 0.7 for a metal's p."}, "notes": ["Our DFT code projects the states on free atoms' orbitals, made orthogonal by Löwdin's method, and our own script averages over energy, so counts and shares are approximate.", "A shell's centre is the mean energy of the middle 80% of its filled states, over all its element's atoms, and its marks are the means around their 10% and 90% points. Its count includes its share of the bonds, so a formally empty shell has one too.", "Energies are from the Fermi level, and states are counted down to −12 eV, or −17 for Sb 5s and Sb 5p. A shell may have gaps between its marks, so its centre is a mean and needn't be a level. Weight in a distant band can pull a mark far out, and the centre too.", "Densities of states are of both spins, and are converged to about 5%, except beside narrow peaks and in dips. Those at the Fermi level are averaged over about 0.1 eV, so beside a steep edge they take in its tail.", "The rest of the states lies in shells that aren't named, such as most elements' outer s, or in no orbital, as between the atoms. Most metals' empty p shells aren't projected on, so their neighbours' counts and shares take in part of that weight.", "These states are calculated without spin–orbit coupling, which would split Pt 5d and Sb 5p.", "The remaining notes are on the crystal's structure and ground state.", "The magnetic orders were compared without spin–orbit coupling, which is strong on Rh, and can change which is lowest.", "r²SCAN can give a metal moments that are too large, or that the real one lacks, and can choose the wrong order."], "caution": "The crystal's structure or ground state is in some doubt; see the notes after the results.", "values": {"filled_shells": {"Rh 4d": {"electrons_per_atom": 8.2, "centre_eV": -2.23, "lower_mark_eV": -5.3, "upper_mark_eV": -0.3}, "Pt 5d": {"electrons_per_atom": 9.0, "centre_eV": -3.51, "lower_mark_eV": -6.0, "upper_mark_eV": -1.1}, "Sb 5s": {"electrons_per_atom": 1.7, "centre_eV": -10.39, "lower_mark_eV": -12.5, "upper_mark_eV": -2.0}, "Sb 5p": {"electrons_per_atom": 3.0, "centre_eV": -5.8, "lower_mark_eV": -8.0, "upper_mark_eV": -1.9}}, "states_at_the_fermi_level_per_eV_per_atom": 0.64, "mean_states_per_eV_per_atom_in_ranges_from_the_fermi_level": {"−1.5 to 0 eV": 0.81, "−0.3 to 0 eV": 0.79, "0 to 0.3 eV": 0.48, "0 to 1.5 eV": 0.54}, "shares_at_the_fermi_level_percent": {"Pt 5d": 68, "Rh 4d": 22, "Sb 5p": 5, "Sb 5s": 1, "the rest": 3}, "states_at_the_fermi_level_per_eV_per_atom_of_its_element": {"Rh 4d": 2.28, "Pt 5d": 0.58, "Sb 5s": 0.046, "Sb 5p": 0.18}}, "structure": {"cell": {"a": 3.973, "c": 16.558}, "sites": [["Rh", "1a", 0, 0, 0], ["Pt", "1c", 0.5, 0.5, 0], ["Pt", "1d", 0.5, 0.5, 0.5], ["Pt", "2h", 0.5, 0.5, 0.2584], ["Pt", "4i", 0, 0.5, 0.1183], ["Pt", "4i", 0, 0.5, 0.3777], ["Sb", "1b", 0, 0, 0.5], ["Sb", "2g", 0, 0, 0.2318]], "relaxed_in": "r²SCAN", "starting_structure": "a calculated one from the Alexandria database"}, "ground_state": {"method": "r²SCAN", "program": "our DFT code", "energy_above_hull_meV_per_atom": 100, "magnetic_order": "ferromagnetic", "kind_of_order_is_decided_in_this_method": false}, "notes_on_the_results": {"notes": ["Within 1.5 eV of the Fermi level the density of states, per eV and atom and averaged over about 0.1 eV, is highest (1.21) at −0.55 eV. It stays above half of that from −0.93 to +0.03 eV. Within 1.5 eV of the Fermi level it is lowest (0.31) at the upper end of that range.", "The remaining notes are on the crystal's structure and ground state.", "The magnetic order is undecided, since the lowest states are too close to rank with confidence."]}, "run_times": {"this_property": ["Our DFT code, r²SCAN single point with density of states (16 atoms, 243 k-points, 1,156-point k-mesh for the density of states, spin-polarised): 2.7 min on 16 vCPUs (Intel Xeon)."]}}